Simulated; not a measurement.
{"material": "amorphous Ge₂₈Sn₁₁Te₆₁", "family": "selector and phase-change alloys", "design": {"base": "Te", "second": "Sn", "second_percent": 11, "third": "Ge", "third_percent": 28, "fourth": null, "fourth_percent": 0}, "nominal_atomic_percent": {"Ge": 28.0, "Sn": 11.0, "Te": 61.0}, "method": "One cell of this glass, which learned potentials quenched from the melt and DFT then relaxed. One cell's values scatter about the glass's. The melts were cooled under a load, which was chosen to bring six trial glasses near their measured densities. So fast a quench leaves more disorder than a real glass has, and the composition may really crystallise or unmix. VASP then calculated the cells in r²SCAN+rVV10 at one k-point, without spin. A cell counts as relaxed if no force is over 0.15 eV/Å. A learned potential proposes how the ions follow a strain or a field, and directions in which it slides are pinned. That can leave one cell's modulus a fifth too high. The moduli are Voigt's averages, an upper bound. Neighbours are counted within 0.4 Å of the sum of their covalent radii but not across four-membered rings, and their means are over the atoms. The mean bond length averages each kind of bond's median. The formation energy is from the elements' crystals and molecules, whose runs had their own cutoff and k-meshes, with no correction. The electrons' responses are plain r²SCAN's. The spectrum is of independent electrons on a finer mesh, with the empty bands raised by HSE06's shift. Tauc's line is fitted where α is 100,000 to 400,000 per cm. The index is at 1550 nm, from that spectrum alone. The index leaves out the defects' absorption, below the Tauc gap or under 0.25 eV in r²SCAN. A nearly gapless cell's index can be a fifth from the others'.", "check_against_measurements": {"summary": "Against measurements on chalcogenide films and glasses, this method's mean error, and its root-mean-square error in a change, were: density 3% low and 4% (32 cases, and 1 with no value); Young's modulus 14% low and 20% (32 cases); index 7% high and 11% (18 cases); dielectric constant κ 4% high and 24% (8 cases, and 2 with no value); Tauc gap 22% low and 29% (27 cases). Over amorphous materials of all sorts, they were 1% high and 2% for 50 bond lengths, and 1% high and 13% for 53 coordination numbers. Between like materials the Tauc gap did no better than predicting no change. There were too few cases to judge dielectric constant κ. No formation energy or thermal conductivity was compared.", "properties": {"density": {"bar": "met", "least_change_taken_as_resolved": "10%"}, "Young's modulus": {"bar": "missed, with an error in a change of 20%, against a bar of 13% and 44% for predicting no change", "least_change_taken_as_resolved": "22%"}, "refractive index": {"bar": "missed, with an error in a change of 11%, against a bar of 3.5% and 22% for predicting no change", "least_change_taken_as_resolved": "13%"}, "mean bond length": {"bar": "missed, with an error in a change of 2.7% among films, against a bar of 2% and 22% for predicting no change", "least_change_taken_as_resolved": "4%"}, "mean coordination number": {"bar": "missed, with an error in a change of 13% (15% among films), against a bar of 10% and 69% for predicting no change", "least_change_taken_as_resolved": "17%"}}, "failed": {"Tauc gap, between like materials": "an error in a change of 29%, against a bar of 9% and 24% for predicting no change"}}, "atoms_in_the_cell": {"Ge": 28, "Sn": 11, "Te": 61}, "density_g_per_cm3": 5.719, "youngs_modulus_gpa": 27.524, "mean_coordination": 2.86, "mean_bond_length_angstrom": 2.796, "formation_energy_ev_per_atom": 0.004, "bulk_modulus_gpa": 20.963, "shear_modulus_gpa": 10.742, "failures": [], "structure_from_the_learned_potential": {"cubic_cell_side_angstrom": 14.719, "positions_angstrom": {"Ge": [[6.469, 8.598, 4.838], [7.635, 5.093, 2.551], [14.322, 1.269, 12.485], [12.017, 10.363, 8.505], [8.738, 5.387, 6.182], [13.249, 1.949, 4.84], [6.459, 13.517, 1.388], [13.057, 8.479, 13.69], [14.474, 7.649, 6.792], [11.056, 4.6, 3.126], [14.105, 0.012, 7.779], [5.841, 5.683, 14.157], [6.334, 13.232, 12.125], [1.232, 11.131, 2.405], [6.095, 4.609, 11.835], [6.651, 2.273, 11.04], [6.557, 9.506, 13.507], [3.349, 12.531, 14.598], [9.919, 5.267, 13.91], [3.699, 5.192, 3.257], [13.131, 5.024, 11.453], [4.005, 12.876, 3.895], [5.17, 4.572, 5.28], [10.497, 1.938, 11.72], [2.002, 4.345, 11.675], [14.567, 12.295, 13.424], [9.626, 3.71, 10.257], [2.481, 1.789, 5.795]], "Sn": [[3.446, 12.569, 9.875], [0.649, 4.949, 3.979], [12.967, 8.488, 3.417], [11.142, 12.634, 4.63], [2.323, 8.927, 4.077], [5.648, 0.162, 7.715], [3.962, 8.588, 8.04], [7.739, 14.219, 5.327], [3.993, 8.104, 11.291], [8.828, 12.863, 10.321], [11.344, 11.704, 0.147]], "Te": [[3.319, 2.87, 13.331], [2.69, 2.312, 3.314], [9.326, 3.379, 1.377], [8.578, 10.556, 6.962], [1.948, 13.668, 2.315], [10.047, 13.284, 7.403], [10.382, 6.829, 8.065], [9.827, 0.47, 3.476], [11.019, 8.673, 0.889], [13.795, 14.133, 5.158], [8.09, 11.488, 4.291], [4.424, 11.207, 12.277], [0.611, 7.354, 2.124], [11.62, 4.466, 8.773], [7.938, 7.11, 0.125], [5.259, 0.01, 14.159], [8.25, 1.262, 12.894], [4.835, 7.728, 2.877], [1.106, 8.469, 10.694], [1.314, 10.413, 14.581], [2.964, 14.017, 6.481], [0.561, 6.176, 12.862], [9.076, 13.659, 1.16], [5.294, 11.208, 1.537], [1.028, 2.256, 14.682], [4.119, 3.175, 7.244], [5.28, 3.939, 1.362], [4.533, 0.859, 10.454], [2.186, 6.707, 6.557], [1.408, 13.748, 11.986], [12.151, 3.166, 13.329], [6.277, 12.079, 8.64], [11.509, 0.915, 8.218], [8.379, 11.633, 13.217], [13.519, 3.009, 2.484], [6.27, 6.519, 6.752], [11.255, 9.758, 6.04], [4.07, 5.305, 10.255], [0.505, 2.808, 10.279], [14.536, 9.964, 5.616], [4.503, 10.301, 5.832], [13.189, 14.053, 0.045], [8.1, 5.942, 10.817], [10.85, 2.583, 5.645], [12.967, 5.989, 5.489], [7.366, 3.278, 4.705], [0.214, 2.914, 6.616], [9.342, 6.846, 4.032], [13.238, 7.967, 9.193], [9.833, 10.093, 9.922], [13.304, 11.312, 2.541], [11.953, 5.99, 0.879], [6.773, 8.644, 10.872], [3.92, 7.41, 14.068], [12.656, 10.858, 12.312], [7.901, 2.435, 8.742], [11.829, 14.512, 10.907], [1.831, 10.415, 8.697], [5.62, 0.307, 3.325], [13.631, 12.307, 9.074], [11.374, 7.152, 12.043]]}}, "structure_relaxed_by_dft": {"cubic_cell_side_angstrom": 14.781, "positions_angstrom": {"Ge": [[6.493, 8.831, 5.187], [7.82, 5.175, 2.423], [14.427, 1.168, 12.805], [11.859, 11.141, 7.967], [8.715, 5.799, 6.186], [13.276, 1.805, 5.021], [6.434, 13.674, 1.384], [13.219, 8.281, 13.8], [14.512, 7.704, 6.667], [11.136, 4.339, 3.032], [14.253, 14.773, 7.954], [6.042, 5.777, 14.028], [6.193, 13.399, 12.171], [1.22, 11.274, 2.565], [6.171, 4.57, 11.722], [6.588, 2.21, 10.971], [6.638, 9.459, 13.378], [3.284, 12.592, 14.729], [10.085, 5.155, 13.872], [3.905, 5.466, 3.152], [13.213, 4.959, 11.587], [4.019, 13.052, 3.952], [5.222, 4.824, 5.308], [10.378, 1.771, 11.822], [2.063, 4.363, 11.723], [14.655, 12.216, 13.553], [9.614, 3.477, 10.203], [2.438, 1.985, 5.787]], "Sn": [[3.298, 12.545, 9.933], [0.55, 4.892, 3.944], [13.58, 8.696, 3.219], [10.95, 12.552, 4.541], [2.546, 8.979, 4.118], [5.514, 0.072, 7.807], [3.657, 8.659, 8.03], [7.719, 14.437, 5.403], [4.175, 8.184, 11.076], [8.9, 12.808, 10.435], [11.188, 11.489, 14.778]], "Te": [[3.376, 3.02, 13.481], [2.548, 2.524, 3.279], [9.352, 3.237, 1.307], [8.518, 10.633, 7.07], [1.962, 13.845, 2.338], [10.14, 13.259, 7.394], [10.946, 6.758, 8.07], [9.921, 0.398, 3.48], [11.316, 8.438, 1.163], [13.744, 14.038, 5.363], [7.854, 11.702, 4.395], [4.367, 11.254, 12.348], [0.934, 7.225, 1.968], [11.842, 4.24, 9.085], [8.161, 7.198, 14.662], [5.072, 0.061, 14.286], [8.059, 1.347, 13.013], [5.171, 7.876, 2.986], [1.151, 8.442, 11.096], [1.387, 10.384, 0.011], [2.823, 14.248, 6.484], [0.665, 6.185, 13.046], [9.064, 13.754, 1.152], [5.271, 11.357, 1.612], [0.99, 2.593, 14.752], [4.26, 3.203, 7.159], [5.546, 4.119, 1.323], [4.403, 0.863, 10.471], [2.147, 6.675, 6.37], [1.478, 13.858, 12.292], [12.124, 3.048, 13.363], [6.136, 12.124, 8.798], [11.605, 0.84, 8.419], [8.375, 11.777, 13.185], [13.414, 2.842, 2.594], [6.157, 6.698, 6.994], [10.729, 9.19, 5.862], [4.083, 5.322, 10.216], [0.484, 2.628, 10.558], [14.756, 10.066, 5.604], [4.34, 10.537, 6.019], [13.075, 13.921, 0.044], [8.31, 5.76, 10.755], [10.92, 2.412, 5.862], [12.865, 6.422, 4.981], [7.572, 3.688, 4.781], [0.136, 3.073, 6.66], [9.063, 7.446, 4.082], [13.483, 7.688, 9.086], [10.086, 10.207, 9.796], [13.276, 11.486, 2.346], [12.153, 5.735, 0.832], [7.039, 8.709, 10.801], [4.159, 7.561, 13.953], [12.834, 10.671, 12.386], [7.951, 2.063, 8.711], [11.66, 14.307, 11.095], [1.53, 10.36, 8.938], [5.691, 0.444, 3.389], [13.712, 12.467, 9.351], [11.479, 7.088, 12.138]]}}, "run_times": ["melt and quench on a learned NEP in LAMMPS, and an anneal on PET-MAD-S 1.6, 6 runs (100 atoms): 833 to 1,293 s each on 4 vCPUs (AMD EPYC).", "r²SCAN+rVV10 relaxation in VASP, 6 runs (100 atoms): 770 to 3,527 s each on 16 vCPUs (AMD EPYC, Intel Xeon).", "r²SCAN response to a field in VASP, with no result, 3 runs: 52 to 130 s each on 16 vCPUs (AMD EPYC, Intel Xeon).", "r²SCAN+rVV10 elastic constants in VASP, 5 runs (100 atoms): 915 to 1,855 s each on 16 vCPUs (AMD EPYC, Intel Xeon).", "HSE06 levels in VASP, 4 runs (100 atoms): 188 to 293 s each on 16 vCPUs (AMD EPYC, Intel Xeon).", "r²SCAN optical spectrum in VASP, 4 runs (100 atoms): 393 to 864 s each on 16 vCPUs (AMD EPYC).", "r²SCAN response to a field in VASP (100 atoms): 2,706 s on 16 vCPUs (Intel Xeon).", "r²SCAN+rVV10 force constants in VASP (100 atoms): 825 s on 16 vCPUs (AMD EPYC).", "r²SCAN+rVV10 elastic constants in VASP, with no result: 1,502 s on 16 vCPUs (AMD EPYC)."]}